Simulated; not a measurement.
{"formula": "K2Pt(NO2)3Cl3", "space_group": "P2_1/m", "property": "large polarons", "method": {"name": "r²SCAN, by Fröhlich's model and Feynman's solution of it, from the band masses, the Born charges and the vibrations at Γ", "program": "dft", "known_error": "In our tests on six simple semiconductors and halides, the electrons' coupling lay within 20% of the value that follows from measurements in five (listed by Devreese, arXiv:cond-mat/0004497) and was half of it in CuCl (whose measured phonon we took from memory), and holes, edges of d or f bands and compounds of Pb, Bi or Po weren't tested."}, "notes": ["Spin–orbit coupling is left out. Where an edge is made of the levels of Pt, other than s levels, it can change that carrier's mass severalfold, and the other values change with the mass.", "Masses are in electron masses, at the polar phonons' energy from each band edge, and α is the Fröhlich coupling. The model leaves out short-range forces, which can trap a carrier whatever its α.", "Here k is in the reciprocal vectors of the cell that is given.", "The remaining notes are on the crystal's structure and ground state.", "In our tests on compounds of Rh, Ir, Pd, Pt or Au with oxygen or a halogen, the gap in r²SCAN was typically 30 to 50% narrower than HSE06's, which may itself be too wide."], "caution": "Some of these results are doubtful; see the notes after them.", "values": {"electron_frohlich_coupling": null, "electron_polaron_binding_meV": null, "electron_polaron_mass_m_e": null, "hole_frohlich_coupling": null, "hole_polaron_binding_meV": null, "hole_polaron_mass_m_e": null, "mean_longitudinal_polar_phonon_meV": null}, "structure": {"cell": {"a": 6.545, "b": 7.608, "c": 10.96, "beta": 100.12}, "sites": [["K", "2e", 0.1193, 0.25, 0.1151], ["K", "2e", 0.7048, 0.25, 0.463], ["Pt", "2e", 0.393, 0.25, 0.755], ["N", "2e", 0.5726, 0.25, 0.9316], ["N", "4f", 0.1995, 0.0559, 0.8005], ["Cl", "2e", 0.2058, 0.25, 0.5477], ["Cl", "4f", 0.3867, 0.5273, 0.3027], ["O", "2e", 0.4917, 0.25, 0.0237], ["O", "2e", 0.7589, 0.25, 0.9348], ["O", "4f", 0.1411, 0.0628, 0.9], ["O", "4f", 0.1477, 0.5611, 0.7255]], "relaxed_in": "r²SCAN", "starting_structure": "a calculated one from the Materials Project"}, "ground_state": {"method": "r²SCAN", "program": "dft", "energy_above_hull_meV_per_atom": 5, "magnetic_order": "none"}, "notes_on_the_results": {"notes": ["A polar vibration is so soft that the coupling depends on small errors in the forces. The lowest polar one lies at 17 cm⁻¹, and its kinetic energy is 80% O and 16% Cl. Adding (2.5 meV)² to the square of each vibration's energy changes the coupling by more than our limit of 8%.", "ε∞ is 2.98 and ε₀ is too large to be sure of, and 1/ε∞ − 1/ε₀, as a mean over directions, is 0.167. The longitudinal polar modes that screen most lie between 5 and 105 meV. One mean stands for them only roughly. Of all this, only ε∞ counts as a value.", "Electrons, at the zone-boundary point k = (0, 0.5, 0.5): the conductivity mass is 1.9, and α uses ⟨√m⟩² = 2.0, over 2 bands. Summed over the polar modes, α is 6.82, and with a mean phonon of 21 meV the length √(ħ/2mω) is 9.5 Å. The polaron is bound by 162 meV, and its mass is 51. With the band's anisotropy, the coupling is taken to add to the polaron's mass as α = 7.75 would in a round band. The bands' mixing, which is left out, would make the polaron heavier. By direction and band, the masses run from about 0.92 to 3.4 or more, so one mass stands for them only roughly. The polaron's binding and mass are unsure, since so strongly coupled a carrier may well trap itself and hop, which a large polaron's model doesn't describe. None of these numbers for the electrons counts as a value, since they rest on that soft vibration, and since in r²SCAN another valley at the zone-boundary point k = (0.5, 0, 0), or a flat stretch of the band, lies within 0.05 eV of their edge, and the model leaves that out.", "Holes, at Γ: the conductivity mass is 0.97, and α uses ⟨√m⟩² = 11, over 2 bands. Summed over the polar modes, α is 16.83, and with a mean phonon of 20 meV the length √(ħ/2mω) is 4.2 Å. The polaron is bound by 647 meV, and its mass is 82. With the band's anisotropy, the coupling is taken to add to the polaron's mass as α = 9.49 would in a round band. The bands' mixing, which is left out, would make the polaron heavier. By direction and band, the masses run from about 2.6 to 66 or more, so one mass stands for them only roughly. The polaron's binding and mass are unsure, since so strongly coupled a carrier may well trap itself and hop, which a large polaron's model doesn't describe. None of these numbers for the holes counts as a value, since they rest on that soft vibration, and since in some directions their band turns back short of the energy at which its mass is fitted, which can make the conductivity mass several times too light, and since in r²SCAN another valley at a point near k = (0.23, 0.36, −0.31), or a flat stretch of the band, lies within 0.05 eV of their edge, and the model leaves that out.", "The lowest vibration at Γ, at 11 cm⁻¹, is too near zero to tell whether the crystal would distort."]}, "run_times": {"this_property": ["r²SCAN DFPT Γ-point phonons, permittivity and Born charges with their ground state (30 atoms, 24 k-points, further k-points of its own for the field's response): 2.1 min on 16 vCPUs (Intel Xeon).", "r²SCAN single point with band energies, 6 runs (30 atoms, 24 k-points): from 11 s to 34 s (both of those: bands at 15 k-points) on 16 vCPUs, summing to 2.2 min.", "Together these used 69 vCPU-minutes."]}}